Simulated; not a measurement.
{"formula": "Fe4Ni15Rh", "space_group": "P4/mmm", "property": "magnetic ground state among collinear orders", "method": {"name": "r²SCAN", "program": "dft", "known_error": "On metals of V to Ni other than oxides and halides in our tests, it told rightly whether a magnet has a net moment or is an antiferromagnet in 82 of 96, made strong magnets' net moments 14% too large on average, and gave moments to 13 of 22 that have no magnetic order. Its competing phases and elements may have used any of our builds. Put on one zero, their energies agreed within 0.13 meV per atom in nine of ten, but about one magnetic run in fifty ended in another state."}, "notes": ["The moments are spins alone, and a site's is that within a sphere whose radius is about 0.4 of its atom's shortest bond.", "A label such as Fe1 counts that element's sites, in the structure's order.", "Moments that are too large can reverse the polarisation's sign, as they do in iron.", "r²SCAN puts the magnetic metals Cr, Fe and Co too low in energy beside many of their compounds, so one that has been made can seem unstable, most of all where that element is among its competing phases.", "In our tests r²SCAN made most magnetic metals' net moments too large, a few by over half. A weak moment can be several times too large, and even a large one may not be real."], "caution": "Some of these results are doubtful; see the notes after them.", "values": {"magnetic_order": "ferromagnetic", "kind_of_order_is_decided_in_this_method": true, "net_moment_μB_per_formula_unit": 24.57, "magnetisation_T": 1.3, "site_moments_μB": {"Fe1": 3.17, "Fe2": 3.2, "Ni1": 0.93, "Ni2": 0.81, "Ni3": 0.83, "Ni4": 0.79, "Ni5": 0.86, "Ni6": 0.81, "Rh": 0.83}, "spin_polarisation_at_fermi_level_percent": -61, "list_of_orders": [{"order": "parallel spins", "energy_meV_per_magnetic_atom": 0}, {"order": "spins opposed in none of the Fe1–Fe2 pairs at 3.50 Å, none of the Fe2–Fe2 pairs at 3.50 Å, none of the Fe1–Fe1 pairs at 3.53 Å and all at 7.16 Å", "energy_meV_per_magnetic_atom": 17.6}, {"order": "spins opposed in none of the Fe1–Fe2 pairs at 3.50 Å, all of the Fe2–Fe2 pairs at 3.50 Å, none of the Fe1–Fe1 pairs at 3.53 Å and none at 7.16 Å", "energy_meV_per_magnetic_atom": 24}, {"order": "spins opposed in all of the Fe1–Fe2 pairs at 3.50 Å, none of the Fe2–Fe2 pairs at 3.50 Å, none of the Fe1–Fe1 pairs at 3.53 Å and none at 7.16 Å", "energy_meV_per_magnetic_atom": 50}]}, "structure": {"cell": {"a": 3.529, "c": 17.65}, "sites": [["Fe", "2g", 0, 0, 0.2027], ["Fe", "2g", 0, 0, 0.4009], ["Ni", "1c", 0.5, 0.5, 0], ["Ni", "2e", 0, 0.5, 0.5], ["Ni", "2h", 0.5, 0.5, 0.2026], ["Ni", "2h", 0.5, 0.5, 0.4009], ["Ni", "4i", 0, 0.5, 0.1039], ["Ni", "4i", 0, 0.5, 0.3018], ["Rh", "1a", 0, 0, 0]], "relaxed_in": "r²SCAN", "starting_structure": "a calculated one from the Alexandria database"}, "ground_state": {"method": "r²SCAN", "program": "dft", "energy_above_hull_meV_per_atom": 12}, "notes_on_the_results": {"notes": ["By their coarse meshes of k-points, the list's energies can be several meV off.", "The polarisation is averaged over about 0.1 eV, and is negative since it favours the minority spin.", "This is the lowest state found from 27 collinear starts. The list's distances and energies, per Fe or Ni atom, are from rougher runs with fewer k-points, on the structure relaxed from parallel spins. With the two compared states relaxed and with the full k-points, the best other state lies 16.5 meV per Fe or Ni atom higher. The list leaves out further states, from +41 up.", "The ground state leaves out spin–orbit coupling, which is strong on Rh, and can change or remove the moments, and with them the order and any gap."]}}